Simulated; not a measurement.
{"formula": "Am(BF4)3", "space_group": "P6_3/m", "property": "effective masses", "method": {"name": "r²SCAN without spin–orbit coupling or phonons, as the bare bands' conductivity masses, averaged over each edge's carriers at 300 K", "program": "The DFT code and BoltzTraP2 26.3.1"}, "notes": ["A carrier's mass is the harmonic mean over directions.", "The distance to the next band is the least at one k-point, among the states within 0.1 eV of the edge.", "The masses are averaged over magnetic domains.", "A density-of-states mass is that of one band with both spins which would hold as many carriers.", "The moments are held in their order, which a real crystal may have lost at 300 K. Another order, even of nearly the same energy, can halve or double a heavy mass.", "Values are capped at 50 mₑ. A heavier mass is only rough, and the interpolation's noise can make it far too light.", "In reality an actinide's 5f bands are much changed by spin–orbit coupling and by correlation, which are left out, so the figures for any edge that is made of them are only a rough guide.", "The remaining notes are on the crystal's structure and ground state.", "Nearly all the compounds of Am from which the hull is built are copies of like elements' compounds, so a missing competing phase is likelier than usual.", "A partly filled 5f shell has several states in r²SCAN, and a calculation can end in one that is up to 0.1 eV per atom above the lowest, with another gap and another ranking of the magnetic orders. In our tests against measurement, r²SCAN bound trivalent americium too weakly, by about 0.8 eV for each Am atom, and tetravalent by 0.4. So it can make americium divalent where it really isn't.", "The ground state's moments on americium are the spins alone, without the orbital moments that spin–orbit coupling brings. In trivalent americium, the usual kind, the orbital moment cancels the spin, so americium may really have no moment.", "r²SCAN puts the filled 5f levels of americium too high and the empty ones too low, so the real gap may be much wider than r²SCAN's, as it was by 1.5 to 2 eV in our tests of three dioxides.", "The ground state's two gaps alone don't show whether spin–orbit coupling has inverted the bands.", "With spin–orbit coupling a gap in r²SCAN is usually too narrow, unless the bands are inverted, so it needn't be nearer the real one than the gap without.", "r²SCAN can choose the wrong magnetic order, or give one to a crystal that really has none."], "caution": "Some of these results are doubtful; see the notes after them.", "structure": {"cell": {"a": 8.999, "c": 5.812}, "sites": [["Am", "2c", "1/3", "2/3", 0.25], ["B", "6h", 0.384, 0.0929, 0.25], ["F", "6h", 0.0264, 0.472, 0.25], ["F", "6h", 0.2136, 0.0145, 0.25], ["F", "12i", 0.2006, 0.7427, 0.5535]], "relaxed_in": "r²SCAN", "starting_structure": "a guess, made by putting other elements into another crystal's structure, with its cell estimated from like compounds, by learned potentials and a fit to DFT's volumes"}, "values": {"electron_mass_mₑ": "over 50", "electron_masses_by_direction_mₑ": {"in the ab plane": "over 50", "along c": "over 50"}, "electron_density_of_states_mass_mₑ": 25, "effective_density_of_conduction_states_at_300_K_per_cm3": 3e+21, "conduction_bottom_at": "M", "distance_to_the_next_conduction_band_of_its_spin_eV": 0.0, "distance_to_the_conduction_bottom_of_the_other_spin_eV": 2.59, "hole_mass_mₑ": "over 50", "hole_masses_by_direction_mₑ": {"in the ab plane": "over 50", "along c": "over 50"}, "hole_density_of_states_mass_mₑ": 28, "effective_density_of_valence_states_at_300_K_per_cm3": 3.7e+21, "valence_top_at": "L", "distance_to_the_next_valence_band_of_its_spin_eV": 0.0, "distance_to_the_valence_top_of_the_other_spin_eV": 2.45}, "ground_state": {"method": "r²SCAN", "program": "dft", "energy_above_hull_meV_per_atom": 0, "magnetic_order": "ferromagnetic", "kind_of_order_is_decided_in_this_method": false}, "notes_on_the_results": {"notes": ["Electrons, whose edge lies at M: 6700 mₑ in the ab plane and 120 along c, with a harmonic mean of 340. Their density-of-states mass, that of one band with both spins which would hold as many carriers as all their valleys do, is 24.5 mₑ. At the edge's own wavevector, the next band of its spin lies 0.01 eV higher. Among the states within 0.1 eV of the edge, that vertical distance falls to zero. The other spin's edge lies about 2.59 eV higher.", "Holes, whose edge lies at L: 850 mₑ in the ab plane and 56 along c, with a harmonic mean of 150. Their density-of-states mass, that of one band with both spins which would hold as many carriers as all their valleys do, is 28.1 mₑ. Two bands of one spin meet at the edge, to within 5 meV. The other spin's edge lies about 2.45 eV lower.", "The gap of these bands, 0.80 eV, is well under HSE06's, 3.74, so their edges may be other states than the real ones, or have other shapes.", "The remaining notes are on the crystal's structure and ground state.", "The magnetic order is undecided, since the lowest states are too close to rank with confidence.", "A distortion to a lower symmetry strains the crystal by up to 0.4% and shifts atoms by up to 0.03 Å, which is averaged out in the structure that is given."], "on_the_method": {"known_error": "We have no test on magnets or on bands as narrow as its electrons' and holes', whose masses depend strongly on the functional, and whose real carriers often hop as small polarons."}}, "run_times": {"this_property": ["r²SCAN single point with band energies, 5 runs (32 atoms, 120 k-points, spin-polarised): from 88 s (bands at 2 k-points) to 5.2 min (bands at 320 k-points) on 16 vCPUs (Intel Xeon), summing to 17 min.", "BoltzTraP2, band interpolation and Boltzmann transport (32 atoms, 8 bands, 46 irreducible k-points): 3 s on 4 vCPUs (AMD EPYC).", "Together these used 4.5 vCPU-hours."]}}